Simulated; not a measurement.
{"formula": "Ag2InGaS4", "space_group": "I-4", "property": "point defect", "of": {"defect": "Sn on In's site"}, "method": {"name": "DD-RSH-CAM supercell at one k-point, with the atoms held where r²SCAN left them after a search in PBEsol, and corrected for its size", "program": "VASP 6.6.1, with our DFT code for the band gap and the permittivities, and pydefect 0.10.1 for the correction", "known_error": "Seventeen donors' levels were 0.19 eV from measured ones on average, but the six deeper than 0.1 eV were 0.4 off and the worst 1.7."}, "notes": ["Charges from +1 to −1 were calculated, in a supercell of 48 atoms whose images lie 10.7 Å apart. There, at one mean-value k-point, away from Γ, VASP relaxed ten defect structures with PBEsol, and then, with r²SCAN, the best at each charge that the defect held. A relaxation stops, often at its first step in the second functional, once it is predicted to gain under 4 meV more in the first or 8 meV in the second, and that gain is counted. One that runs out of steps may have up to 50 meV left. The size correction (after Kumagai and Oba) uses a static permittivity of 9.3 to 9.5 by axis.", "VASP then ran DD-RSH-CAM on four of the defect's structures and on the perfect cell, with the atoms held. Those are the states that were stable in r²SCAN or might become so, and the hybrid hasn't tested any other charge. The valence-band top is the perfect cell's highest level, moved by r²SCAN's step from its k-point to the true top, and the gap of 2.3 eV is DD-RSH-CAM's by our DFT code. DD-RSH-CAM's share of exact exchange falls from 100% at short range to 16% at long range, which is the inverse of the crystal's electronic permittivity, and is half way between at 0.4 Å.", "Only the nearest neighbours are listed, so longer bonds may be left out.", "The remaining notes are on the crystal's structure and ground state.", "r²SCAN puts Cu's and Ag's filled d levels too high, so such a compound's gap is typically 0.6 to 1.1 eV too narrow, and can close."], "caution": "Some of these results are doubtful; see the notes after them.", "values": {"host_band_gap_eV": 2.35, "stable_charges": null, "transition_levels": [{"charges": "+1/0", "above_valence_band_eV": null, "below_conduction_band_eV": null}, {"charges": "0/-1", "above_valence_band_eV": null, "below_conduction_band_eV": null}]}, "structure": {"cell": {"a": 5.823, "c": 10.873}, "sites": [["Ag", "2a", 0, 0, 0], ["Ag", "2c", 0, 0.5, 0.25], ["In", "2b", 0, 0, 0.5], ["Ga", "2d", 0, 0.5, 0.75], ["S", "8g", 0.2244, 0.2653, 0.6316]], "relaxed_in": "r²SCAN", "starting_structure": "a calculated one from the Materials Project"}, "ground_state": {"method": "r²SCAN", "program": "our DFT code", "energy_above_hull_meV_per_atom": 0, "magnetic_order": "none"}, "notes_on_the_results": {"notes": ["As the Fermi level rises through the gap, the defect's charge seems to go from +1 to 0, then −1. (+1/0) isn't settled: at a charge of 0, the study in r²SCAN, with self-interaction taken out, traps its electron, and the hybrid binds it less than that study does, and by under 0.6 eV if at all, on a structure from that study. Whatever that state's energy, the charges +1 and −1 cross 2.23 eV above the valence-band top and 0.12 eV below the conduction-band bottom, so the donor level is at least that deep. (0/−1) isn't settled: at a charge of 0, the study in r²SCAN, with self-interaction taken out, traps its electron, and the hybrid binds it less than that study does, and by under 0.6 eV if at all, on a structure from that study. The charge of −1 may not be stable at all, since the state at a charge of 0 may lie lower.", "Counting from the valence-band top, the study from r²SCAN's energies, in HSE06's gap of 1.8 eV, has (+1/0) at 1.40 eV. That puts (+1/0) 0.43 eV below HSE06's conduction-band bottom. That study's energy at a charge of 0 isn't plain r²SCAN's, whose self-interaction tends to spread a carrier. The trapped electron's energy is taken from its orbital, as calculated in the same structure without that carrier. Not all of that study's levels are settled.", "At a charge of +1, it has 4 S at 2.43 Å, where In had 4 S at 2.48 Å. At a charge of −1, it has 4 S at 2.72 to 2.76 Å, where In had 4 S at 2.48 Å.", "With self-interaction taken out, the study in r²SCAN traps an electron 0.43 eV from the conduction-band bottom, at a charge of 0. Methods can differ by half an eV or more on such a carrier, even on one structure.", "These further numbers aren't settled. A state at a charge of 0 isn't counted, since a carrier is bound less than in r²SCAN with its self-interaction taken out. If it is counted, then by DD-RSH-CAM's own states, at +1, 0 and −1, (+1/0) lies 0.19 eV below the conduction-band bottom, and (0/−1) lies 0.05 eV below the conduction-band bottom.", "No starting structure put a second electron into the first one's distortion, so a state with two may lie lower than any here, which would deepen its level or add one."]}, "run_times": {"this_property": ["Our DFT code, r²SCAN DFPT permittivity and Born charges with their ground state (8 atoms, 128 k-points, 9×9×9 k-mesh for the density and further k-points of its own for the field's response): 3.5 min on 4 vCPUs (Intel Xeon Platinum 8488C).", "Our DFT code, RPA@r²SCAN dielectric matrix at one q-point with its ground state (8 atoms, 4 k-points, 769 empty bands, 150 eV screening cutoff): 17 s on 16 vCPUs (AMD EPYC).", "Our DFT code, DD-RSH-CAM single point (8 atoms, 75 k-points): 41 s on 16 vCPUs (AMD EPYC).", "Our DFT code, r²SCAN single point (8 atoms, 4×4×4 k-mesh): 6 s on 4 vCPUs (AMD EPYC).", "Our DFT code, HSE06 single point (8 atoms, 75 k-points): 30 s on 16 vCPUs (AMD EPYC).", "Our DFT code, r²SCAN single point with band energies (8 atoms, 5×5×5 k-mesh, bands at 4 k-points): 7 s on 4 vCPUs (AMD EPYC).", "Our DFT code, r²SCAN DFPT Γ-point phonons, permittivity and Born charges with their ground state (8 atoms, 128 k-points, 9×9×9 k-mesh for the density and further k-points of its own for the field's response): 80 s on 16 vCPUs (AMD EPYC).", "pydefect, finite-size charge corrections, 16 runs: 2 to 4 s each on 4 vCPUs, summing to 46 s.", "Its runs, timed or not, include those on the perfect crystal, and the semilocal search for the defect's structures."]}}